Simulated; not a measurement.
{"formula": "Ti2Nb2VB6", "space_group": "Cmmm", "property": "plasma frequency and Fermi velocity", "method": {"name": "r²SCAN", "program": "The DFT code and BoltzTraP2 26.3.1", "known_error": "In our tests on 28 metals, its plasma frequencies missed the measured ones by 13% in the median and were mostly too high, most of all in the magnets Fe and FeSn, at 1.7 and 2.6 times the measured."}, "notes": ["BoltzTraP2 interpolated the bands from 2334 irreducible k-points. The sums over the Fermi surface are at 300 K, without spin–orbit coupling. The plasma frequency is Drude's, unscreened. All electrons are taken to have one mean free path λ, which isn't calculated. Correlations that make electrons heavier are left out."], "values": {"plasma_frequency_eV": 3.4, "rms_fermi_velocity_1e5_m_per_s": 4.68, "resistivity_times_mean_free_path_1e-16_ohm_m2": 21.2, "lowest_plasma_frequency_eV": 2.47, "highest_plasma_frequency_eV": 4.07, "resistivity_times_mean_free_path_along_best_axis_1e-16_ohm_m2": 15.4, "resistivity_times_mean_free_path_along_worst_axis_1e-16_ohm_m2": 37.4}, "structure": {"cell": {"a": 3.066, "b": 22.421, "c": 3.229}, "sites": [["Ti", "4i", 0, 0.3889, 0], ["Nb", "4j", 0, 0.1921, 0.5], ["V", "2a", 0, 0, 0], ["B", "4i", 0, 0.2719, 0], ["B", "4j", 0, 0.0786, 0.5], ["B", "4j", 0, 0.4617, 0.5]], "relaxed_in": "r²SCAN", "starting_structure": "a calculated one from the Open Quantum Materials Database"}, "ground_state": {"method": "r²SCAN", "program": "dft", "energy_above_hull_meV_per_atom": 82, "magnetic_order": "none"}, "notes_on_the_results": {"notes": ["The plasma frequency is 4.07 eV along a, 3.46 along c and 2.47 along b, with a root mean square of 3.40. On their own k-mesh, these sums have 0.20 states per eV and atom at the Fermi level.", "The resistivity times λ is 15.4 × 10⁻¹⁶ Ω m² along a, 19.9 along c and 37.4 along b, with a harmonic mean of 21.2."]}, "run_times": {"this_property": ["r²SCAN single point with band energies, 8 runs (11 atoms, 560 k-points): from 5 s (bands at 128 k-points) to 17 s (bands at 1,167 k-points) on 16 vCPUs, summing to 57 s.", "BoltzTraP2, band interpolation and Boltzmann transport, 4 runs (11 atoms): from 4 s (6 bands, 128 irreducible k-points) to 27 s (7 bands, 2,334 irreducible k-points) on 4 vCPUs (Intel Xeon), summing to 42 s.", "Together these used 18 vCPU-minutes."]}}